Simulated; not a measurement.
{"formula": "Nb14WGa", "space_group": "P4/mmm", "property": "optical response and colour of a metal", "method": {"name": "r²SCAN", "program": "dft", "known_error": "In our tests on 21 metals, its reflectance near 633 nm missed the measured one by 4 percentage points in the median, but by 19 to 28 in copper, TiN and AuAl₂, and in an earlier test by 38 in VN."}, "notes": ["The spectrum is that of independent particles, without local fields or spin–orbit coupling. The free electrons' damping isn't calculated, but taken as 0.1 eV. The transitions between bands are smeared by 0.1 eV, and their lifetimes, which would smooth peaks and dips, are left out.", "A reflectance is a flat surface's at normal incidence, and the colour is that of its mirror reflection in daylight. They and ε are means over polarisations. The film is free-standing and has that mean ε, and the sunlight is AM1.5G. The sphere is far smaller than the wavelength, and a value for a range is a mean over photon energy.", "The lowest plasmon is taken as the first energy at which ε₁ rises through zero with an ε₂ under 2, or under 5 if that zero is sharp. The strongest peak of energy loss can lie far higher. Over 8 eV ε₁ often grazes zero, so the plasmon can be many eV wide, and another zero could have counted. Its energy hasn't been tested against measurement."], "values": {"unscreened_plasma_energy_of_free_electrons_eV": 5.5, "polarisation_of_plasmon_and_onset": "none, as they are those of the mean ε", "lowest_plasmon_eV": 11.74, "interband_onset_eV": null, "reflectance_percent": {"450 nm": 54, "550 nm": 59, "633 nm": 66, "650 nm": 67}, "permittivity_at_633_nm": {"ε1": -11, "ε2": 23}, "interband_ε2": {"0.5 eV": 107, "0.75 eV": 75, "1 eV": 53, "1.25 eV": 39, "1.5 eV": 33, "2 eV": 22, "3 eV": 18, "5 eV": 18}, "plasmonic_quality_−ε1/ε2_at_633_nm": 0.48, "colour_CIELAB": {"L*": 82, "a*": 4, "b*": 5, "C*": 6}, "sunlight_absorbed_by_an_opaque_piece_percent": 32, "daylight_through_a_10_nm_film_percent": 21, "width_of_hyperbolic_range_eV": 0.0, "absorption_of_a_small_sphere_in_water_um2_per_um3": {"400 to 700 nm": 13, "700 to 1350 nm": 3.3}, "mean_interband_ε2_from_800_to_2500_nm": 57}, "structure": {"cell": {"a": 6.561, "c": 6.584}, "sites": [["Nb", "1a", 0, 0, 0], ["Nb", "1c", 0.5, 0.5, 0], ["Nb", "2e", 0, 0.5, 0.5], ["Nb", "2f", 0, 0.5, 0], ["Nb", "8r", 0.2464, 0.2464, 0.2518], ["W", "1b", 0, 0, 0.5], ["Ga", "1d", 0.5, 0.5, 0.5]], "relaxed_in": "r²SCAN", "starting_structure": "a calculated one from the Alexandria database"}, "ground_state": {"method": "r²SCAN", "program": "dft", "energy_above_hull_meV_per_atom": 36, "magnetic_order": "none"}, "notes_on_the_results": {"notes": ["The free electrons' plasma energy is 5.50 eV (5.5 across c and 5.6 along c). The mean ε₁ first rises through zero at 3.70 eV, but with an ε₂ of 16 that is too damped to count as a plasmon. The lowest zero that is sharp, or has little loss, is the plasmon at 11.74 eV.", "Up to 8 eV, the mean ε₂ of the transitions between bands has a local peak of 21 at 4.7 eV. It is already over 1 at 0.3 eV, the lowest energy that is looked at, so no onset is given. A clear window, in which it stays under 1 just above the plasmon, is looked for only where the plasmon lies under 5 eV.", "The absorption of a small sphere of it in water has no strong, clear peak between 0.5 and 5 eV, but rises to 29 μm² per μm³ by 5 eV. The sphere's plasmon needs ε₁ near −3.5 and a small ε₂.", "From 3.68 eV to 4.00 eV, ε₁ is negative for one polarisation and positive for another, and that is the widest of several such stretches. But to count as hyperbolic it has to be larger in size than ε₂ in both, and no such range is 0.05 eV wide. Within that stretch it comes nearest at 3.72 eV, where ε is 0.31 + 15i across c and −0.30 + 16i along c."]}, "run_times": {"this_property": ["r²SCAN single point with independent-particle optics (16 atoms, 200 k-points, 100-point k-mesh for the optics, 269 bands, k·p interpolation between the k-points): 3.2 min on 4 vCPUs (AMD EPYC)."]}}